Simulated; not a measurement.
{"material": "amorphous Nd₁O₁.₀₉N₀.₂₇ on GaN", "family": "amorphous insulators on GaN and silicon carbide", "design": {"channel": "GaN", "host": "Nd", "guest": null, "share": 0.4, "nitrogen": 0.2}, "what": "one cell of amorphous Nd₁O₁.₀₉N₀.₂₇", "formula": "Nd41N11O45", "method": "Quenched from the melt with the learned potential PET-MAD, which also gave the vibrations, and relaxed with its cell in r²SCAN (our DFT code). The gap with vibrations is from one snapshot, so its difference from the gap at rest is noisy. A gap is at Γ. It passes over one filled level for every 20 anions, and up to as many empty ones that are spread over fewer than ten atoms. The optical permittivity is from r²SCAN in VASP.", "check_against_measurements": {"summary": "Barriers for holes were compared with 18 photoemission values from three groups, mostly of simple oxides on GaN. A change of insulator within one group's values was 0.63 eV off, against 1.03 eV for predicting no change, but among the metal oxides alone it was hardly better than predicting no change. Barriers for electrons failed the same check (1.6 eV off, no better than no change), and oxynitrides, the interface's own dipole and the other properties are unchecked.", "properties": {"barrier for holes": {"bar": "missed, with an error in a change of 0.63 eV, where 0.5 was allowed and predicting no change gives 1.03", "least_change_taken_as_resolved": "0.65 eV"}}, "failed": {"barrier for electrons": "an error in a change of 1.63 eV, against a bar of 0.50 and 1.60 for predicting no change"}}, "known_limit": "Against 12 measured cases on GaN and SiC, ten of this method's conduction edges were within about 0.8 eV, as often high as low. MgO's was about 3 eV too low, and that of an oxide of Al and Ti 1.5 eV too high. So a change in the barrier for electrons between insulators was no better than predicting none. Where our DFT code holds a lanthanide's 4f shell in the core, it uses pslibrary's PAW files with an added f projector. That projector was set by agreement with VASP, so a repeat in VASP isn't wholly independent.", "caveats": ["The learned potential treated Nd as La. DFT has Nd with its 4f shell in the core, so the edges leave out any 4f levels.", "By our own rule, a cell is partly crystallised if its cations' strongest Bragg peak is over half a perfect crystal's. Glassy ones have 0.15 to 0.4 of it, and some lie between.", "The hybrid's gaps of these glasses can miss those of real films by about 2 eV either way. Silica's is 9.9 eV against a measured 8.9 (Afanas'ev and Stesmans, 2000), and MgO's barriers on GaN are 2.3 eV for holes and 0.1 for electrons, against a measured 1.2 and 2.8 (Supardan and colleagues, 2019)."], "quench_ps": 13.8, "partly_crystallised": false, "density_g_cm3": 6.442, "optical_permittivity_zz": 4.731, "gap_ev": {"r2scan": 2.435, "hse06": 3.147, "dielectric_dependent_pbe0": 3.589, "dielectric_dependent_pbe0_with_vibrations": 3.312}, "cations": {"Nd": {"anions_around": 5.732, "median_bond_angstrom": 2.414}}, "largest_force_left_ev_angstrom": 0.043, "structure_from_learned_potential": {"lattice_angstrom": [[12.446, 0.0, 0.0], [0.0, 12.446, 0.0], [0.0, 0.0, 12.446]], "sites_fractional": [["Nd", 0.9495, 0.668, 0.9844], ["O", 0.8435, 0.1174, 0.2046], ["Nd", 0.5338, 0.5982, 0.5355], ["O", 0.6744, 0.4741, 0.5061], ["O", 0.5237, 0.4834, 0.9302], ["O", 0.6223, 0.2592, 0.9561], ["Nd", 0.078, 0.9308, 0.0461], ["Nd", 0.6905, 0.4281, 0.0049], ["Nd", 0.0622, 0.0493, 0.7481], ["Nd", 0.8231, 0.5961, 0.4683], ["Nd", 0.5125, 0.8871, 0.1287], ["Nd", 0.517, 0.341, 0.8112], ["Nd", 0.5401, 0.0603, 0.8773], ["O", 0.7546, 0.5982, 0.9485], ["O", 0.7951, 0.851, 0.6846], ["O", 0.2628, 0.4656, 0.8128], ["Nd", 0.8096, 0.9112, 0.8741], ["O", 0.8182, 0.7793, 0.3358], ["Nd", 0.7408, 0.6534, 0.1963], ["O", 0.722, 0.467, 0.1891], ["O", 0.3404, 0.5866, 0.5377], ["N", 0.5737, 0.702, 0.118], ["O", 0.6624, 0.9975, 0.51], ["O", 0.9805, 0.6902, 0.5191], ["Nd", 0.4936, 0.1154, 0.5863], ["N", 0.0802, 0.2157, 0.8297], ["Nd", 0.0165, 0.1159, 0.2683], ["Nd", 0.9975, 0.8442, 0.4066], ["O", 0.7167, 0.3935, 0.7934], ["Nd", 0.8383, 0.0076, 0.5836], ["O", 0.8936, 0.4716, 0.3696], ["N", 0.5021, 0.7867, 0.5259], ["Nd", 0.4542, 0.6319, 0.2515], ["N", 0.0472, 0.8967, 0.8491], ["O", 0.4595, 0.4633, 0.3691], ["Nd", 0.3036, 0.1421, 0.0403], ["O", 0.8454, 0.213, 0.5129], ["O", 0.4052, 0.0297, 0.4369], ["N", 0.1735, 0.428, 0.4511], ["Nd", 0.2574, 0.5026, 0.0031], ["Nd", 0.455, 0.121, 0.2845], ["O", 0.1935, 0.7046, 0.6975], ["Nd", 0.5641, 0.6744, 0.9291], ["O", 0.2649, 0.958, 0.9936], ["Nd", 0.1268, 0.6547, 0.1997], ["O", 0.4655, 0.4511, 0.6593], ["O", 0.0155, 0.9341, 0.5821], ["Nd", 0.6232, 0.3987, 0.3394], ["O", 0.3717, 0.68, 0.8995], ["O", 0.3095, 0.2124, 0.2275], ["Nd", 0.3465, 0.8533, 0.4434], ["N", 0.0334, 0.2985, 0.2954], ["O", 0.2927, 0.5584, 0.1848], ["N", 0.1336, 0.7272, 0.0309], ["O", 0.8866, 0.0038, 0.3897], ["O", 0.634, 0.6384, 0.358], ["O", 0.929, 0.6487, 0.8024], ["Nd", 0.0492, 0.2774, 0.0014], ["O", 0.8836, 0.8393, 0.0383], ["O", 0.8781, 0.0664, 0.7566], ["O", 0.8697, 0.4664, 0.6026], ["N", 0.4409, 0.8194, 0.288], ["Nd", 0.6229, 0.8445, 0.3892], ["N", 0.6452, 0.9758, 0.2401], ["Nd", 0.011, 0.7719, 0.6966], ["Nd", 0.7214, 0.3243, 0.603], ["Nd", 0.2058, 0.3734, 0.2586], ["N", 0.0974, 0.4608, 0.1081], ["Nd", 0.8281, 0.922, 0.2007], ["Nd", 0.7303, 0.1262, 0.3759], ["O", 0.1719, 0.7467, 0.3816], ["Nd", 0.9242, 0.4227, 0.1899], ["O", 0.6096, 0.8603, 0.8811], ["Nd", 0.356, 0.3878, 0.5127], ["O", 0.6233, 0.1926, 0.7273], ["Nd", 0.2373, 0.8056, 0.8882], ["Nd", 0.6825, 0.1492, 0.1004], ["O", 0.4849, 0.9877, 0.7177], ["Nd", 0.5994, 0.8445, 0.6823], ["N", 0.7293, 0.0603, 0.9411], ["O", 0.4802, 0.0775, 0.0885], ["O", 0.5995, 0.2448, 0.4751], ["O", 0.8551, 0.3152, 0.0123], ["O", 0.3961, 0.1901, 0.8719], ["O", 0.0984, 0.1188, 0.0942], ["Nd", 0.161, 0.6102, 0.5103], ["O", 0.0269, 0.9169, 0.2297], ["O", 0.9315, 0.6188, 0.1676], ["O", 0.6048, 0.6529, 0.7175], ["Nd", 0.7762, 0.5643, 0.7536], ["Nd", 0.2498, 0.2824, 0.7874], ["Nd", 0.7917, 0.2102, 0.8485], ["O", 0.3524, 0.2392, 0.6255], ["Nd", 0.3541, 0.5953, 0.732], ["O", 0.2396, 0.3152, 0.9886], ["O", 0.6083, 0.2298, 0.2556], ["Nd", 0.9923, 0.3536, 0.4742]]}, "structure_after_r2scan": {"lattice_angstrom": [[11.558, -0.361, 0.491], [-0.361, 11.958, 0.397], [0.491, 0.397, 12.707]], "sites_fractional": [["Nd", 0.9775, 0.6549, 0.9734], ["O", 0.8838, 0.0879, 0.181], ["Nd", 0.5239, 0.5738, 0.5517], ["O", 0.6549, 0.4342, 0.5125], ["O", 0.516, 0.4924, 0.9339], ["O", 0.5706, 0.2555, 0.9887], ["Nd", 0.0939, 0.9378, 0.0073], ["Nd", 0.6764, 0.4251, 0.0111], ["Nd", 0.0945, 0.0934, 0.7224], ["Nd", 0.8057, 0.5949, 0.4766], ["Nd", 0.5007, 0.8957, 0.153], ["Nd", 0.5228, 0.3476, 0.8223], ["Nd", 0.5482, 0.0594, 0.8676], ["O", 0.7579, 0.5984, 0.9323], ["O", 0.825, 0.8631, 0.6942], ["O", 0.2066, 0.499, 0.8289], ["Nd", 0.8158, 0.9274, 0.8656], ["O", 0.8191, 0.7687, 0.3504], ["Nd", 0.7213, 0.6458, 0.2102], ["O", 0.6943, 0.462, 0.1851], ["O", 0.3202, 0.5605, 0.5318], ["N", 0.5572, 0.7018, 0.125], ["O", 0.6891, 0.9588, 0.5089], ["O", 0.958, 0.6968, 0.5435], ["Nd", 0.426, 0.116, 0.6229], ["N", 0.057, 0.2247, 0.8596], ["Nd", 0.0758, 0.1036, 0.2549], ["Nd", 0.0006, 0.8407, 0.4116], ["O", 0.7346, 0.3793, 0.7991], ["Nd", 0.8652, 0.0188, 0.5769], ["O", 0.8729, 0.4824, 0.3523], ["N", 0.4874, 0.7609, 0.5572], ["Nd", 0.4215, 0.6284, 0.272], ["N", 0.1273, 0.9316, 0.8178], ["O", 0.4122, 0.4307, 0.3391], ["Nd", 0.3519, 0.1671, 0.0507], ["O", 0.8187, 0.2001, 0.5003], ["O", 0.377, 0.0123, 0.4845], ["N", 0.1537, 0.406, 0.4377], ["Nd", 0.2565, 0.5435, 0.9973], ["Nd", 0.4357, 0.1232, 0.3335], ["O", 0.1996, 0.7237, 0.6282], ["Nd", 0.5714, 0.681, 0.9438], ["O", 0.3907, 0.9755, 0.9846], ["Nd", 0.1122, 0.695, 0.1933], ["O", 0.4155, 0.4368, 0.69], ["O", 0.0503, 0.9571, 0.5698], ["Nd", 0.5984, 0.3822, 0.3518], ["O", 0.3884, 0.6905, 0.8636], ["O", 0.2767, 0.1925, 0.26], ["Nd", 0.3252, 0.8265, 0.4833], ["N", 0.0258, 0.2952, 0.2554], ["O", 0.2659, 0.5682, 0.1847], ["N", 0.1642, 0.756, 0.0173], ["O", 0.9387, 0.0205, 0.3896], ["O", 0.6081, 0.6163, 0.3727], ["O", 0.9761, 0.6466, 0.7955], ["Nd", 0.0579, 0.2802, 0.035], ["O", 0.9082, 0.8562, 0.0074], ["O", 0.8904, 0.0992, 0.734], ["O", 0.8868, 0.4548, 0.5894], ["N", 0.4277, 0.8172, 0.3148], ["Nd", 0.616, 0.8275, 0.3956], ["N", 0.6679, 0.9528, 0.2429], ["Nd", 0.0369, 0.8041, 0.6931], ["Nd", 0.731, 0.3088, 0.6168], ["Nd", 0.2238, 0.3801, 0.2619], ["N", 0.0587, 0.4945, 0.056], ["Nd", 0.8548, 0.8986, 0.1814], ["Nd", 0.7642, 0.0927, 0.3504], ["O", 0.1549, 0.7223, 0.3804], ["Nd", 0.9068, 0.4335, 0.1783], ["O", 0.6261, 0.8598, 0.8583], ["Nd", 0.3202, 0.3662, 0.5181], ["O", 0.5887, 0.1922, 0.7141], ["Nd", 0.3138, 0.8626, 0.8656], ["Nd", 0.6879, 0.1463, 0.1071], ["O", 0.4574, 0.9592, 0.7362], ["Nd", 0.6153, 0.8391, 0.6688], ["N", 0.7335, 0.0741, 0.9426], ["O", 0.4846, 0.0905, 0.1564], ["O", 0.4717, 0.2441, 0.4715], ["O", 0.8371, 0.3066, 0.036], ["O", 0.3867, 0.1979, 0.8612], ["O", 0.1507, 0.108, 0.0802], ["Nd", 0.1225, 0.5861, 0.5123], ["O", 0.0505, 0.8881, 0.2211], ["O", 0.914, 0.6532, 0.1579], ["O", 0.6816, 0.6406, 0.644], ["Nd", 0.8164, 0.5629, 0.7468], ["Nd", 0.2397, 0.3155, 0.8148], ["Nd", 0.8485, 0.2273, 0.8605], ["O", 0.2577, 0.2143, 0.6526], ["Nd", 0.3177, 0.6102, 0.7181], ["O", 0.2555, 0.3391, 0.0093], ["O", 0.6367, 0.2153, 0.2862], ["Nd", 0.9652, 0.3404, 0.4301]]}, "run_times": ["r²SCAN and HSE06 on the channel's crystal in our DFT code (4 atoms): 11 s on 16 vCPUs (Intel Xeon).", "melt, quench and vibrations of the glass with PET-MAD, 6 runs (97 atoms): 1,545 to 2,560 s each on 4 vCPUs (AMD EPYC).", "r²SCAN relaxation of the glass in our DFT code, 6 runs (97 atoms): 160 to 1,041 s each on 16 vCPUs (AMD EPYC, Intel Xeon).", "levels of the glass in our DFT code, once with HSE06 and twice with dielectric-dependent PBE0, 6 runs (97 atoms): 299 to 508 s each on 16 vCPUs (AMD EPYC).", "melt and quench of the insulator on the channel with PET-MAD, 10 runs (273 atoms): 1,044 to 17,045 s each on 16 vCPUs (AMD EPYC, Intel Xeon).", "r²SCAN relaxation of the stack in our DFT code, 10 runs (363 atoms): 685 to 1,256 s each on 16 vCPUs (AMD EPYC, Intel Xeon)."]}